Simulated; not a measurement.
{"formula": "KPt2Te3", "space_group": "R-3m", "property": "band gap under pressure", "method": {"name": "r²SCAN+rVV10, from cells of slightly less and more volume with the shape and atoms relaxed, at 0 K", "program": "dft", "known_error": "In our tests of r²SCAN on nine mostly stiff crystals without moments, the gap's dE/d ln V was on average 1.0 eV from the measured one and its dE/dP 7 meV per GPa, though a soft crystal's error per GPa can be many times that."}, "notes": ["The slopes leave out spin–orbit coupling, which can change them.", "The remaining notes are on the crystal's structure and ground state.", "Without spin–orbit coupling, a narrow gap in r²SCAN+rVV10 of a compound of Sb, Te, Hg or Tl can be too wide as well as too narrow.", "With spin–orbit coupling a gap in r²SCAN+rVV10 is usually too narrow, so it needn't be nearer the real one than the gap without."], "values": {"gap_slope_with_pressure_meV_per_GPa": -117, "gap_slope_with_log_volume_eV": 3.1, "least_direct_gap_slope_with_log_volume_eV": 3.1, "hydrostatic_bulk_modulus_GPa": 26.4}, "structure": {"cell": {"a": 7.935, "c": 19.353}, "sites": [["K", "6c", 0, 0, 0.2104], ["Pt", "3a", 0, 0, 0], ["Pt", "9e", 0.5, 0, 0], ["Te", "18h", 0.1624, 0.8376, 0.5984]], "relaxed_in": "r²SCAN+rVV10", "starting_structure": "a calculated one, made by putting other elements into a structure from the Materials Project or the Crystallography Open Database and relaxing it with the learned potential PET-OMat"}, "ground_state": {"method": "r²SCAN+rVV10", "program": "dft", "energy_above_hull_meV_per_atom": 0, "band_gap_eV": 0.54, "band_gap_with_spin_orbit_eV": 0.38, "magnetic_order": "none"}, "notes_on_the_results": {"notes": ["With 2% less and more volume (steps of 0.02 in ln V), and the shape and atoms relaxed, the pressure changes by +0.57 and −0.49 GPa, which is a bulk modulus of 26.4 GPa. Each 1% of volume changes a by 0.11% and c by 0.77%.", "The r²SCAN+rVV10 gap changes by −65 meV when squeezed and by +59 meV when stretched, so dE/d ln V is 3.10 eV and dE/dP is −117.5 meV per GPa.", "The gap stays direct, so the least direct gap has nearly the same slope."]}, "run_times": {"this_property": ["r²SCAN+rVV10 relaxation in a fixed cell, 5 runs (12 atoms, 5×5×5 k-mesh): from 7 s (2 steps) to 24 s (3 steps) on 16 vCPUs (Intel Xeon), summing to 80 s.", "r²SCAN+rVV10 single point with band energies, 3 runs (12 atoms, 4×4×4 k-mesh): from 16 s (bands at 14 k-points) to 19 s (bands at 15 k-points) on 4 vCPUs (Intel Xeon), summing to 53 s.", "Together these used 25 vCPU-minutes."]}}